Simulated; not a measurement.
{"formula": "La2SnTe", "space_group": "C2/c", "property": "Mössbauer parameters", "of": {"nucleus": "119Sn"}, "method": {"name": "r²SCAN+rVV10", "program": "dft", "known_error": "In our tests its isomer shifts missed 27 measured ones by 0.12 mm/s on average, and its splittings were typically a quarter off, and too large for tin(II)."}, "notes": ["The parameters are for atoms at rest. Velocities are for the γ ray of 23.87 keV. The splitting has the sign of eQVzz, for the excited level's tabulated quadrupole moment Q of −132 mb (Stone, IAEA, INDC(NDS)-0833, 2021). A site's number counts its element's sites in the structure's order.", "The isomer shift is against CaSnO₃ or SnO₂, from the density at the nucleus by a straight line that is fitted to the measured shifts of 27 sites. How well it ranks similar crystals hasn't been tested.", "Spin–orbit coupling is left out, which can move the gradients at and beside Sn and Te. In our tests it moved some heavy elements' by next to nothing, and Bi's in Bi₂Se₃ by over half."], "structure": {"cell": {"a": 9.249, "b": 18.436, "c": 8.001, "beta": 125.08}, "sites": [["La", "8f", 0.2379, 0.0626, 0.2427], ["La", "8f", 0.2465, 0.1877, 0.743], ["Sn", "4e", 0, 0.1898, 0.25], ["Sn", "4e", 0, 0.935, 0.25], ["Te", "4e", 0, 0.4395, 0.25], ["Te", "4e", 0, 0.6854, 0.25]], "relaxed_in": "r²SCAN+rVV10", "starting_structure": "a calculated one from the Alexandria database"}, "values": {"sites": {"Sn1": {"isomer_shift_mm_per_s": 2.0, "quadrupole_splitting_mm_per_s": 0.16, "Vzz_1e21_V_per_m2": -1.86, "asymmetry": 0.25, "Vzz_axis": "towards a neighbouring La"}, "Sn2": {"isomer_shift_mm_per_s": 1.99, "quadrupole_splitting_mm_per_s": 0.14, "Vzz_1e21_V_per_m2": -1.68, "asymmetry": 0.41, "Vzz_axis": "towards a neighbouring La"}}, "mean_isomer_shift_mm_per_s": 2.0}, "ground_state": {"method": "r²SCAN+rVV10", "program": "dft", "energy_above_hull_meV_per_atom": 11, "magnetic_order": "none"}, "notes_on_the_results": {"notes": ["At Sn1, a coarser mesh of k-points changes the quadrupole splitting by 0.02 mm/s.", "At Sn2, a coarser mesh of k-points changes the quadrupole splitting by 0.02 mm/s.", "By Löwdin's projections, Sn1's valence shell holds 1.41 s and 3.23 p electrons, of which the p orbital along the axis of Vzz holds 1.09 electrons, and the two across it 1.07 each on average; Sn2's valence shell holds 1.41 s and 3.23 p electrons, of which the p orbital along the axis of Vzz holds 1.09 electrons, and the two across it 1.07 each on average. These counts move charge from anions to cations, so they compare only between sites with like neighbours, and to about 0.03 electron. In our tests an imbalance of under 0.2 electron followed the gradient poorly. In a few test crystals an s electron was worth about +3.6 mm/s of shift, and a p electron −0.4."]}, "run_times": {"this_property": ["r²SCAN+rVV10 single point with electric field gradients, 2 runs (16 atoms): 28 s (162 k-points) and 41 s (384 k-points) on 16 vCPUs (AMD EPYC).", "r²SCAN+rVV10 single point (16 atoms, 162 k-points): 42 s on 16 vCPUs (AMD EPYC).", "Together these used 30 vCPU-minutes."]}}